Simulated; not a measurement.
{"formula": "InAlSb2", "space_group": "I-42d", "property": "surface energy and band edges", "of": {"face": "(1 0 1)", "termination": "half a plane of Sb, with In at 0.71 Å beneath it as cut"}, "method": {"name": "r²SCAN+rVV10 on a slab, with HSE06 for the band edges that are marked so", "program": "dft", "known_error": "In our tests on ten faces, ionisation energies were on average 0.4 eV off in HSE06 and 0.8 in r²SCAN, and up to 1.1 and 1.7 too low (MgO), and seven faces' affinities 0.3 and 0.4 eV off on average, and up to 0.9 and 1.2; the surface energy is untested."}, "notes": ["The band edges are the crystal's own, and leave out the face's states in the gap.", "The cut leaves half of one plane on each side, and a face that ends in a whole plane can have very different values.", "The cut breaks 6.7 In–Sb (2.82 Å) and 2.2 Al–Sb (2.67 Å) bonds per nm², for the two new faces together.", "The slab is bare and stoichiometric. A learned potential (PET-OMat) chose its cut and starting positions, from which r²SCAN+rVV10 relaxed it, with its middle held. A reconstruction may have been missed.", "The remaining notes are on the crystal's structure and ground state.", "Without spin–orbit coupling, a narrow gap in r²SCAN+rVV10 of a compound of Sb, Te, Hg or Tl can be too wide as well as too narrow.", "With spin–orbit coupling a gap in r²SCAN+rVV10 is usually too narrow, so it needn't be nearer the real one than the gap without."], "caution": "Some of these results are doubtful; see the notes after them.", "values": {"surface_energy_J_per_m2": 0.76, "ionisation_energy_eV": 4.74, "electron_affinity_eV": 3.65, "ionisation_energy_hse06_eV": 4.85, "electron_affinity_hse06_eV": 3.51, "gap_at_face_eV": 0.88, "empty_surface_states_below_conduction_bottom_eV": 0.22, "tensile_surface_stress_averaged_over_directions_N_per_m": 1.4, "outer_atoms_move_out_from_slab_middle_A": {"Sb": -0.26}}, "structure": {"cell": {"a": 6.335, "c": 12.634}, "sites": [["In", "4a", 0, 0, 0], ["Al", "4b", 0, 0, 0.5], ["Sb", "8d", 0.271, 0.25, 0.125]], "relaxed_in": "r²SCAN+rVV10", "starting_structure": "a calculated one from the Alexandria database", "slab": {"atoms": 64, "thickness_A": 22.7, "surface_cell": {"a": 6.33, "b": 14.13, "gamma": 90.0}}}, "ground_state": {"method": "r²SCAN+rVV10", "program": "dft", "energy_above_hull_meV_per_atom": 0, "magnetic_order": "none"}, "notes_on_the_results": {"notes": ["Relaxing forms new Sb–Sb bonds of 2.98 Å.", "It moves In atoms by up to 1.7 Å, so the values are of a face that has rearranged, and may no longer end as it was cut.", "The values leave out spin–orbit coupling, which takes the crystal's gap from 1.09 to 0.89 eV, and can move both band edges."]}, "run_times": {"this_property": ["The learned potential PET-OMat, first guess at the structure, which DFT may not use (8 atoms): 9 s on 4 vCPUs (AMD EPYC).", "The learned potential PET-OMat, screening and relaxations of candidate slabs, 3 runs (at most 128 atoms): from 46 s (1 face) to 4.4 min (13 faces) on 16 vCPUs (AMD EPYC), summing to 6.0 min.", "r²SCAN+rVV10 relaxation in a fixed cell, 6 runs (cell with vacuum): from 23 s (24 atoms, 9 k-points, 5 steps) to 2.2 min (64 atoms, 8 k-points, 7 steps) on 16 vCPUs (AMD EPYC), summing to 5.4 min.", "r²SCAN+rVV10 single point, 10 runs: from 16 s (24 atoms, 16 k-points, cell with vacuum) to 68 s (64 atoms, 10 k-points, cell with vacuum) on 16 vCPUs (AMD EPYC), summing to 5.8 min.", "r²SCAN+rVV10 single point, 6 runs: from 7 s (8 atoms, 4×4×4 k-mesh) to 48 s (16 atoms, 60 k-points) on 4 vCPUs, summing to 2.5 min.", "r²SCAN+rVV10 single point with band energies, 3 runs (cell with vacuum): from 65 s (40 atoms, 9 k-points, bands at 20 k-points) to 2.3 min (64 atoms, 10 k-points, bands at 14 k-points) on 16 vCPUs (AMD EPYC), summing to 4.9 min.", "r²SCAN+rVV10 single point with band energies, 2 runs (8 atoms, bands at 1 k-point): 7 s (75 k-points) and 10 s (32 k-points) on 4 vCPUs.", "HSE06 single point with band energies (8 atoms, 75 k-points, bands at 2 k-points): 31 s on 16 vCPUs (AMD EPYC).", "HSE06 single point, 2 runs (cell with vacuum): 4.2 min (32 atoms, 2 k-points) and 6.0 min (24 atoms, 4 k-points) on 16 vCPUs (AMD EPYC).", "HSE06 single point (48 atoms, 6 k-points, cell with vacuum): 36 min on 32 vCPUs (AMD EPYC).", "Together these used 28 vCPU-hours.", "These runs were for 4 cuts of its faces together."]}}